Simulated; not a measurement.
{"formula": "Zr2PdPt", "space_group": "Pmn2_1", "property": "electric field gradients and quadrupole couplings", "method": {"name": "r²SCAN", "program": "our DFT code", "known_error": "These runs use's own PAW data, which differ from the ground state's."}, "notes": ["The gradients are for atoms at rest. Vzz is the tensor's principal value of largest size. A coupling is the size of eQVzz/h, for the isotope's tabulated quadrupole moment Q (Stone, IAEA, INDC(NDS)-0833, 2021). A site's number counts its element's sites in the structure's order.", "Spin–orbit coupling is left out, which can move the gradients at and beside Pt. In our tests it moved some heavy elements' by next to nothing, and Bi's in Bi₂Se₃ by over half.", "We haven't compared a gradient at Pt with measurement, so the known error doesn't cover it."], "caution": "Some of these results are doubtful; see the notes after them.", "values": {"sites": {"Zr1": {"Vzz_1e21_V_per_m2": -5.32, "asymmetry": 0.81, "isotope": "91Zr", "quadrupole_coupling_size_MHz": 22.6, "highest_NQR_line_MHz": 6.18}, "Zr2": {"Vzz_1e21_V_per_m2": 7.38, "asymmetry": 0.77, "isotope": "91Zr", "quadrupole_coupling_size_MHz": 31.4, "highest_NQR_line_MHz": 8.63}, "Pd": {"Vzz_1e21_V_per_m2": 8.7, "asymmetry": 0.11, "isotope": "105Pd", "quadrupole_coupling_size_MHz": 139, "highest_NQR_line_MHz": 41.5}, "Pt": {"Vzz_1e21_V_per_m2": 25.2, "asymmetry": 0.08, "Vzz_axis": "at 87° to its shortest bond (to Zr)"}}}, "structure": {"cell": {"a": 4.389, "b": 6.398, "c": 5.428}, "sites": [["Zr", "2a", 0, 0.069, 0], ["Zr", "2a", 0, 0.574, 0.2116], ["Pd", "2a", 0, 0.701, 0.6966], ["Pt", "2a", 0, 0.2076, 0.5134]], "relaxed_in": "r²SCAN", "starting_structure": "a guess, made by putting other elements into another crystal's structure, and relaxing or resizing it with learned potentials"}, "ground_state": {"method": "r²SCAN", "program": "our DFT code", "energy_above_hull_meV_per_atom": null, "magnetic_order": "none"}, "notes_on_the_results": {"notes": ["Among the atoms of Pt, Vzz lies along 2 different directions.", "By Löwdin's projections in our DFT code, Pt's d orbitals hold 8.87 electrons, and dxy + dx²−y² − (dxz + dyz)/2 − dz² is −0.05, with z along the axis of Vzz. These counts move charge from anions to cations, so they compare only between sites with like neighbours, and to about 0.03 electron. A positive imbalance makes Vzz more positive, but uneven p orbitals, which aren't counted, often outweigh it.", "The gradient at Pd and Pt is what is left of large parts that cancel. In our repeats of gradients over 0.3 × 10²¹ V/m² that passed our other checks, our DFT code's and VASP's sizes differed by over a quarter at 3 of 36 sites of Pd.", "At Zr1, Zr2 and Pd, a coarser mesh of k-points may change the gradient by up to a quarter, or by 0.04 × 10²¹ V/m² where it is small.", "Where the asymmetry is near 1, Vzz's sign and axis say little.", "The remaining notes are on the crystal's structure and ground state.", "Learned potentials relaxed some other structures of this formula and put them higher, and DFT didn't calculate them, so one may still be lower.", "We don't give the energy above the hull, which is in doubt."]}, "run_times": {"this_property": ["Our DFT code, r²SCAN single point with electric field gradients (8 atoms, 2,574 k-points): 4.6 min on 4 vCPUs (Intel Xeon).", "Our DFT code, r²SCAN single point with electric field gradients on a coarser k-mesh as a check (8 atoms, 1,232 k-points): 1.9 min on 4 vCPUs (Intel Xeon).", "Our DFT code, r²SCAN single point (8 atoms, 588 k-points): 51 s on 4 vCPUs (AMD EPYC).", "Together these used 29 vCPU-minutes."]}}